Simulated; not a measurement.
{"formula": "CaGe(BO3)2", "space_group": "C2/c", "property": "band gap", "method": {"name": "HSE06, without phonons or spin–orbit coupling, but for the values that name the coupling", "program": "dft"}, "notes": ["HSE06's band edges were sought on its k-mesh, at points where the ground state's bands lie at or near their edges, and where its own levels pointed to a narrower gap. So a place that symmetry doesn't fix is usually taken from those bands, and is only rough.", "Coordinates of k are in the reciprocal axes of the conventional cell."], "structure": {"cell": {"a": 7.962, "b": 8.866, "c": 5.937, "beta": 104.16}, "sites": [["Ca", "4e", 0, 0.1079, 0.25], ["Ge", "4e", 0, 0.6887, 0.25], ["B", "8f", 0.2056, 0.407, 0.2016], ["O", "8f", 0.0924, 0.3073, 0.0689], ["O", "8f", 0.1325, 0.1416, 0.6767], ["O", "8f", 0.1787, 0.4426, 0.7253]], "relaxed_in": "r²SCAN", "starting_structure": "a calculated one from the Alexandria database"}, "values": {"band_gap_eV": 6.49, "gap_type": "indirect", "valence_top_at": "near k = (0.68, 0, −0.4)", "conduction_bottom_at": "Γ", "least_direct_gap_eV": 6.66, "least_direct_gap_at": "Γ", "band_gap_with_spin_orbit_eV": 6.49}, "ground_state": {"method": "r²SCAN", "program": "dft", "energy_above_hull_meV_per_atom": 54, "band_gap_eV": 5.27, "magnetic_order": "none"}, "notes_on_the_results": {"notes": ["Spin–orbit coupling doesn't change the gap in r²SCAN on this structure, and so is taken not to change HSE06's."], "on_the_method": {"known_error": "In our tests on 19 crystals other than halides to which it gave over 6 eV, HSE06 missed the measured gap, mostly an edge of absorption, by 0.65 eV on average, and was usually too narrow."}}, "run_times": {"this_property": ["HSE06 single point with band energies (20 atoms, 36 k-points, bands at 7 k-points): 22 s on 16 vCPUs (AMD EPYC).", "r²SCAN+SOC single point with band energies (20 atoms, 50 k-points, with a search for the band edges over many further k-points): 13 s on 16 vCPUs (AMD EPYC).", "Together these used 9.3 vCPU-minutes.", "Of these, the runs added for a study of the band edges with spin–orbit coupling (methods run: r²SCAN+SOC) used 3.5 vCPU-minutes.", "A calculation may also rest on runs that weren't added for it."]}}